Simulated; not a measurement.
{"formula": "Dy2O3", "space_group": "Ia-3", "property": "point defect", "of": {"defect": "P on O's site"}, "method": {"name": "HSE06 supercell at one k-point, with the atoms relaxed from where r²SCAN left them after a search in PBEsol, and corrected for its size, with r²SCAN's changes of energy in a larger supercell of 160 atoms", "program": "VASP 6.6.1, with our DFT code for the band gap and the permittivities, and pydefect 0.10.1 for the correction", "known_error": "This sort of defect wasn't checked systematically, but donors' levels deeper than 0.1 eV were 0.3 eV from measured ones on average, and anion vacancies' 0.5 eV; those tests had no larger supercell and no relaxation in the hybrid. This method failed a later check on impurities of many sorts, though it would have passed without the cases in Ge. It missed 11 of 52 measured levels, and we allowed at most a fifth. With each missed one put at a band edge, it was off by 17% of the gap on average, and a guess of mid-gap by 24%. That leaves out 54 more, which it hadn't settled or hadn't been run for. Of the 33 in hosts other than Ge it missed 2, and was off by 9%, against that guess's 24%."}, "notes": ["The remaining notes are on the crystal's structure and ground state.", "Dy is calculated as trivalent, with its 4f electrons held in the core, so their moment and levels are left out. Its PAW file is pslibrary's, regenerated with an added f projector that was set by agreement with VASP.", "The gap in r²SCAN is usually too narrow, but the 4f levels that are left out, above all Pr's and Tb's, can really lie inside a wide gap, and make the real one narrower still."], "caution": "Some of these results are doubtful; see the notes after them.", "values": {"host_band_gap_eV": 5.48, "stable_charges": [3, 1, -1], "further_charges_may_be_stable": true, "transition_levels": [{"charges": "+3/+1", "above_valence_band_eV": 2.42, "below_conduction_band_eV": 3.06}, {"charges": "+1/-1", "above_valence_band_eV": 3.46, "below_conduction_band_eV": 2.03}]}, "structure": {"cell": {"a": 10.598}, "sites": [["Dy", "8a", 0, 0, 0], ["Dy", "24d", 0.2825, 0, 0.25], ["O", "48e", 0.0986, 0.141, 0.6295]], "relaxed_in": "r²SCAN", "starting_structure": "a calculated one from the Materials Project"}, "ground_state": {"method": "r²SCAN", "program": "our DFT code", "energy_above_hull_meV_per_atom": 0, "magnetic_order_without_4f_moments": "none"}, "notes_on_the_results": {"notes": ["Charges from +3 to −1 were calculated, in a supercell of 80 atoms whose images lie 10.6 Å apart. There, at one mean-value k-point, away from Γ, VASP relaxed 40 defect structures with PBEsol, and then, with r²SCAN, the best at each charge that the defect held. A relaxation stops, often at its first step in the second functional, once it is predicted to gain under 4 meV more in the first or 8 meV in the second, and that gain is counted. One that runs out of steps may have up to 50 meV left. The size correction (after Kumagai and Oba) uses a static permittivity of 12.8.", "VASP then relaxed the perfect cell and five of the defect's structures in HSE06, on the same lattice. The perfect cell's atoms moved by up to 0.01 Å, which gained 0.01 eV, and the defect's structures were given the same moves beforehand. The valence-band top is the perfect cell's highest level, moved by r²SCAN's step from its k-point to the true top, and the gap of 5.5 eV is HSE06's by our DFT code. The 4f electrons of Dy are held in the core, so any band edge, level or trapping that they would bring is left out.", "With r²SCAN, VASP also relaxed the states that are stable or nearly so in a larger supercell, of 160 atoms whose images lie 15.0 Å apart, and corrected them likewise. That changed their energies by +0.09 eV at +3, +0.04 eV at +2, −0.03 eV at +1, −0.06 eV at 0 and −0.05 eV at −1. HSE06 wasn't run in that cell, and its energies at those charges are given the same changes.", "As the Fermi level rises through the gap, the defect's charge goes from +3 to +1, then −1. (+3/+1) lies 2.42 eV above the valence-band top and 3.06 eV below the conduction-band bottom. It takes more than one electron at once (negative U), and there the charge +2 lies 0.55 eV higher. (+1/−1) lies 3.46 eV above the valence-band top and 2.03 eV below the conduction-band bottom. It takes more than one electron at once (negative U), and there the charge 0 lies 0.27 eV higher.", "Counting from the valence-band top, the study from r²SCAN's energies, in the same gap, has (+3/+1) at 2.31 eV; (+1/−1) at 3.38 eV.", "At a charge of −1, it has 4 Dy at 2.49 to 2.83 Å and 1 O at 2.81 Å, where O had 4 Dy at 2.25 to 2.33 Å, and lies 0.6 Å off the site. At a charge of +1, it has 1 O at 1.75 Å, where O had 4 Dy at 2.25 to 2.33 Å (of which 4 Dy are now 2.57 to 3.87 Å away), and lies 1.5 Å off the site. At a charge of +3, it has 2 O at 1.66 Å, where O had 4 Dy at 2.25 to 2.33 Å (of which 4 Dy are now 2.80 to 4.73 Å away), and lies 2.3 Å off the site.", "The defect's own relaxation in HSE06 gained 0.03 eV at +3, 0.02 eV at +2, 0.02 eV at +1, 0.01 eV at 0 and 0.02 eV at −1.", "The following capture's numbers are only for information, and aren't settled, since one of its two states isn't counted as stable. At a charge of −1 the defect can capture a hole from the valence-band top, which frees 3.18 eV. The atoms then move, by 3.7 amu^½ Å in mass-weighted distance, and give 0.96 eV to phonons, so the emission peaks at 2.23 eV. Of that relaxation, 0.33 eV is the correction for the cell's size, mostly for the ions' polarisation beyond it. The motion and its forces are only those within the cell. By the forces that set off that motion, the phonons' mean energy is 50 meV, and so the Huang–Rhys factor is 19. That makes the band 0.51 eV wide at half its height in the cold, and 0.59 eV at 300 K. The two states' parabolas cross 1.3 eV up, which is the classical barrier to capture without light. Any error in HSE06's gap passes into these energies. This capture is at the level (0/−1), 3.18 eV above the valence-band top and 2.30 eV below the conduction-band bottom. That isn't among the levels above, since the state at a charge of 0 misses being stable by 0.27 eV where it comes nearest. In that state, with one unpaired electron and 61% of the atoms' spin on one P and one O, it has 1 O at 2.31 Å and 3 Dy at 2.53 to 2.65 Å, where O had 4 Dy at 2.25 to 2.33 Å (of which 1 Dy is now 3.33 Å away), and lies 1.0 Å off the site.", "No charge more positive than +3 was calculated, though it may reach one, so a level may be missing. At a charge of +3 it has moved so far that it is really an interstitial beside a vacancy. Only the nearest neighbours are listed, so longer bonds may be left out.", "HSE06 often makes so wide a gap too narrow, by a few tenths of an eV or, in the widest, by over 2 eV, so levels may lie further from one edge or both than is given, and one just inside the true gap may be missed.", "The functionals r²SCAN, HSE06 and DD-RSH-CAM agree that this defect can turn positive (a donor level) or negative (an acceptor level), and that it is stable at a charge of +3, +1 and −1. A level counts here however deep it is, and needn't dope the crystal. Further charges may be stable in each. Of the levels that can be compared, (+3/+1) differs most: r²SCAN, HSE06 and DD-RSH-CAM put it 42%, 44% and 52% of the way up their gaps, and differ by 10% of the gap. These results aren't independent: each hybrid starts from r²SCAN's structures and spins and tries no other charge, and r²SCAN takes HSE06's band edges.", "The remaining notes are on the crystal's structure and ground state.", "Only estimates put some other structures of this formula higher, so one may still be lower. They rest partly on a stored DFT result in VASP's r²SCAN+rVV10, shifted by a fit to the scale of our DFT code's r²SCAN, and partly on a structure that a learned potential relaxed, and DFT didn't."]}, "run_times": {"this_property": ["Our DFT code, r²SCAN single point (40 atoms, 3×3×3 k-mesh): 10 s on 4 vCPUs (AMD EPYC).", "Our DFT code, HSE06 single point with band energies (40 atoms, 2×2×2 k-mesh, bands at 2 k-points): 2.6 min on 16 vCPUs (AMD EPYC).", "Our DFT code, r²SCAN single point with band energies (40 atoms, 32 k-points, bands at 4 k-points): 18 s on 4 vCPUs (AMD EPYC).", "Our DFT code, r²SCAN DFPT Γ-point phonons, permittivity and Born charges with their ground state (40 atoms, 3×3×3 k-mesh): 9.3 min on 16 vCPUs (AMD EPYC).", "pydefect, finite-size charge corrections, 50 runs: 2 to 4 s each on 4 vCPUs, summing to 1.9 min.", "Its runs, timed or not, include those on the perfect crystal, and the semilocal search for the defect's structures."]}}